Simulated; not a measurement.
{"formula": "Cs2TlTa6Cl18", "space_group": "R-3", "property": "electric field gradients and quadrupole couplings", "method": {"name": "r²SCAN+rVV10", "program": "dft", "known_error": "In our tests on 74 crystals, none a known magnet or with a U, 83 quadrupole couplings lay typically 10% from the measured ones, but small ones can be far off, and in four salts with nearly degenerate d orbitals Fe's Mössbauer splittings were mostly 1.6 to 3 times too large."}, "notes": ["The gradients are for atoms at rest. Vzz is the tensor's principal value of largest size. A coupling is the size of eQVzz/h, for the isotope's tabulated quadrupole moment Q (Stone, IAEA, INDC(NDS)-0833, 2021). A site's number counts its element's sites in the structure's order.", "Spin–orbit coupling is left out, which can move the gradients at and beside Tl and Ta. In our tests it moved some heavy elements' by next to nothing, and Bi's in Bi₂Se₃ by over half.", "We haven't compared a gradient at Tl with measurement, so the known error doesn't cover it.", "The gradients are those of the magnetic state, whose order, uneven filling of the orbitals or slight distortion can give a site a gradient or an asymmetry that the structure's symmetry forbids. Where it makes a site's atoms differ, the largest is given. An NQR line leaves out the hyperfine field of that order, which would split it.", "The remaining notes are on the crystal's structure and ground state.", "r²SCAN+rVV10 can choose the wrong magnetic order, or give one to a crystal that really has none."], "caution": "Some of these results are doubtful; see the notes after them.", "structure": {"cell": {"a": 9.517, "c": 26.718}, "sites": [["Cs", "6c", 0, 0, 0.2803], ["Tl", "3a", 0, 0, 0], ["Ta", "18f", 0.0245, 0.189, 0.5446], ["Cl", "18f", 0.0287, 0.2219, 0.395], ["Cl", "18f", 0.0337, 0.2815, 0.9324], ["Cl", "18f", 0.0794, 0.4942, 0.8327]], "relaxed_in": "r²SCAN+rVV10", "starting_structure": "a guess, made by putting other elements into another crystal's structure, and relaxing or resizing it with learned potentials"}, "values": {"sites": {"Cs": {"Vzz_1e21_V_per_m2": 5.89, "asymmetry": 0.0, "isotope": "133Cs", "quadrupole_coupling_size_MHz": 0.488, "highest_NQR_line_MHz": 0.105}, "Tl": {"Vzz_1e21_V_per_m2": -1.31, "asymmetry": 0.0}, "Ta": {"Vzz_1e21_V_per_m2": -31.3, "asymmetry": 0.01, "isotope": "181Ta", "quadrupole_coupling_size_MHz": 2398, "highest_NQR_line_MHz": 514}, "Cl1": {"Vzz_1e21_V_per_m2": -7.02, "asymmetry": 0.94, "Vzz_axis": "at 88° to its shortest bond (to Ta)", "isotope": "35Cl", "quadrupole_coupling_size_MHz": 13.9, "highest_NQR_line_MHz": 7.88}, "Cl2": {"Vzz_1e21_V_per_m2": 11.6, "asymmetry": 0.19, "Vzz_axis": "towards a neighbouring Ta", "isotope": "35Cl", "quadrupole_coupling_size_MHz": 22.9, "highest_NQR_line_MHz": 11.5}, "Cl3": {"Vzz_1e21_V_per_m2": -7.49, "asymmetry": 0.86, "Vzz_axis": "at 88° to its shortest bond (to Ta)", "isotope": "35Cl", "quadrupole_coupling_size_MHz": 14.8, "highest_NQR_line_MHz": 8.26}}}, "ground_state": {"method": "r²SCAN+rVV10", "program": "dft", "energy_above_hull_meV_per_atom": 0, "magnetic_order": "ferromagnetic", "kind_of_order_is_decided_in_this_method": false}, "notes_on_the_results": {"notes": ["By Löwdin's projections, Cl1's p orbital along the axis of Vzz holds 1.84 electrons, and the two across it 1.72 each on average; Cl2's p orbital along the axis of Vzz holds 1.70 electrons, and the two across it 1.89 each on average; Cl3's p orbital along the axis of Vzz holds 1.85 electrons, and the two across it 1.71 each on average. These counts move charge from anions to cations, so they compare only between sites with like neighbours, and to about 0.03 electron. In our tests an imbalance of under 0.2 electron followed the gradient poorly.", "Where the asymmetry is near 1, Vzz's sign and axis say little.", "The remaining notes are on the crystal's structure and ground state.", "In r²SCAN+rVV10, a gap as narrow as this crystal's is often half the real one, or less."]}, "run_times": {"this_property": ["r²SCAN+rVV10 single point with electric field gradients (27 atoms, 4×4×4 k-mesh, spin-polarised): 88 s on 16 vCPUs (Intel Xeon).", "r²SCAN+rVV10 single point (27 atoms, 4×4×4 k-mesh, spin-polarised): 78 s on 16 vCPUs (Intel Xeon).", "Together these used 44 vCPU-minutes."]}}